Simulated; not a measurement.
{"formula": "CaFeF5", "space_group": "C2/c", "property": "altermagnetism and spin splitting", "method": {"name": "r²SCAN+U (U = 2.5 eV on Fe)", "program": "dft", "known_error": "Its classing of a given order agreed with a second analysis for all 137 antiferromagnets in our tests, so it is as sure as the calculated order and structure."}, "notes": ["The remaining notes are on the crystal's structure and ground state.", "In our tests on five chlorides and bromides, the gap in r²SCAN with a U was up to 1.5 eV too narrow. We have tested no fluoride, whose gap may be several eV too narrow.", "r²SCAN+U can choose the wrong magnetic order, or give one to a crystal that really has none."], "caution": "Some of these results are doubtful; see the notes after them.", "values": {"is_altermagnet": false, "largest_spin_moment_within_a_sphere_μB": 4.05, "best_other_order_less_best_altermagnet_meV_per_magnetic_atom": -0.3}, "structure": {"cell": {"a": 9.028, "b": 6.488, "c": 7.647, "beta": 115.16}, "sites": [["Ca", "4e", 0, 0.4553, 0.25], ["Fe", "4a", 0, 0, 0], ["F", "4e", 0, 0.0783, 0.25], ["F", "8f", 0.0125, 0.2965, 0.9706], ["F", "8f", 0.2303, 0.022, 0.6191]], "relaxed_in": "r²SCAN+U (U = 2.5 eV on Fe)", "starting_structure": "a calculated one from the Open Quantum Materials Database"}, "ground_state": {"method": "r²SCAN+U", "program": "dft", "energy_above_hull_meV_per_atom": 17, "magnetic_order": "antiferromagnetic"}, "notes_on_the_results": {"notes": ["In the calculated order, spins are opposed in all of the Fe–Fe pairs at 3.82 Å. The real crystal's pattern can be another.", "It isn't an altermagnet, since a translation takes one spin's atoms to the other's, which makes the two spins' bands the same at every k-point. Of the orders that were searched, the best altermagnet lies within 0.5 meV per Fe of it, which is too close to rank. That compares the best order of each sort on the structure and k-points of the search's rougher runs, and so leaves out what each gains by relaxing.", "The remaining notes are on the crystal's structure and ground state.", "The crystal's relaxation moved far from the starting structure."]}}